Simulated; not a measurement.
{"series": "Fluorite oxides with 2 Gd on cation sites and 2 Ta on cation sites, in a cell of 32 formula units, stress-free", "what_changes": "the host", "about": "These values are gathered from the members' own records, and the series may have further members that aren't given here. A pair of members is compared in the methods that have both. The methods disagree on it if two put it in opposite orders, each by more than any stated margin, and it's otherwise too close to tell if one is within that margin. Signs are counted likewise. A percentage is null where the mean size is within the margin. Agreement between methods doesn't show that they're right.", "quantities": [{"quantity": "the monoclinic (P2₁/c) phase's energy over the polar phase's, in meV per formula unit", "methods_and_checks": ["DFT, from structures that the learned potential PET-MAD proposed. Each semilocal functional has its own relaxations, and any other method is a single point on those of r²SCAN+rVV10. The nearest checks against measurements follow, for r²SCAN+rVV10. The tetragonal phase's energy over the monoclinic's at 0 K, against the heats of that change in hot HfO2 and ZrO2: 28% too high on 2 values (mark 30%); the change is 98% off. This missed our marks. Whether the dopants with which one lab found a high remanent polarisation (Y, La, Sr, Ba, Nd, Sm and Er) favour polar over monoclinic HfO2, at 6.25%, more than those with a low one (Al, Ga, In, Mg, Co and Ni): 42 of 42 pairs go the right way. This met our marks. The order within either group wasn't tested. Which way HfO2's phases move with more Y, Sr, Ba, Mg or Ce, against experiment: 5 of 6 go the right way. This met our marks. The wrong one is Mg's."], "members": [{"member": "Hf0.5Zr0.5O2", "r²SCAN+rVV10": -29.7, "r²SCAN": -46.4, "PBEsol": -47.7, "LDA": -35.4, "HSE06": -55.9}, {"member": "HfO2", "r²SCAN+rVV10": -33.9, "r²SCAN": -51.0, "PBEsol": -51.1, "LDA": -39.7, "HSE06": -58.7}, {"member": "ZrO2", "r²SCAN+rVV10": -25.8, "r²SCAN": -41.5, "PBEsol": -44.5, "LDA": -31.4, "HSE06": -52.5}], "agreement": {"margin": 2.0, "all methods": {"on_each_member's_sign": {"agree": 3, "disagree": 0}, "on_each_pair's_order": {"agree": 3, "disagree": 0}}, "r²SCAN against r²SCAN+rVV10": {"on_each_member's_sign": {"agree": 3, "disagree": 0}, "on_each_pair's_order": {"agree": 3, "disagree": 0}, "mean_difference": -16.5, "mean_absolute_difference_as_percent_of_the_mean_size": 55.4, "mean_absolute_difference_in_changes_between_members_as_percent_of_their_mean_size": 17.3}, "PBEsol against r²SCAN+rVV10": {"on_each_member's_sign": {"agree": 3, "disagree": 0}, "on_each_pair's_order": {"agree": 3, "disagree": 0}, "mean_difference": -18.0, "mean_absolute_difference_as_percent_of_the_mean_size": 60.3, "mean_absolute_difference_in_changes_between_members_as_percent_of_their_mean_size": 18.5}, "LDA against r²SCAN+rVV10": {"on_each_member's_sign": {"agree": 3, "disagree": 0}, "on_each_pair's_order": {"agree": 3, "disagree": 0}, "mean_difference": -5.7, "mean_absolute_difference_as_percent_of_the_mean_size": 19.1, "mean_absolute_difference_in_changes_between_members_as_percent_of_their_mean_size": 2.5}, "HSE06 against r²SCAN+rVV10": {"on_each_member's_sign": {"agree": 3, "disagree": 0}, "on_each_pair's_order": {"agree": 3, "disagree": 0}, "mean_difference": -25.9, "mean_absolute_difference_as_percent_of_the_mean_size": 86.9, "mean_absolute_difference_in_changes_between_members_as_percent_of_their_mean_size": 23.5}}}, {"quantity": "the tetragonal (P4₂/nmc) phase's energy over the polar phase's, in meV per formula unit", "methods_and_checks": ["DFT, from structures that the learned potential PET-MAD proposed. Each semilocal functional has its own relaxations, and any other method is a single point on those of r²SCAN+rVV10. The nearest checks against measurements follow, for r²SCAN+rVV10. The tetragonal phase's energy over the monoclinic's at 0 K, against the heats of that change in hot HfO2 and ZrO2: 28% too high on 2 values (mark 30%); the change is 98% off. This missed our marks. Whether the dopants with which one lab found a high remanent polarisation (Y, La, Sr, Ba, Nd, Sm and Er) favour polar over monoclinic HfO2, at 6.25%, more than those with a low one (Al, Ga, In, Mg, Co and Ni): 42 of 42 pairs go the right way. This met our marks. The order within either group wasn't tested. Which way HfO2's phases move with more Y, Sr, Ba, Mg or Ce, against experiment: 5 of 6 go the right way. This met our marks. The wrong one is Mg's."], "members": [{"member": "Hf0.5Zr0.5O2", "note": "Its own record lists a doubt. Of the Hf and Zr that could have eight bonds in the tetragonal cell, fewer keep them in r²SCAN (68%) than in r²SCAN+rVV10 (100%). So that cell has distorted there, and part of the difference between the functionals is one of structure.", "r²SCAN+rVV10": 34.1, "PBEsol": 33.1, "LDA": 22.1, "HSE06": 34.3}, {"member": "HfO2", "note": "Its own record lists a doubt. The cell that is listed as tetragonal is so only on average. It has distorted with the cell's own period, and only 61% of the Hf and Zr that could have eight bonds keep them. An undistorted tetragonal phase would lie higher.", "r²SCAN+rVV10": 52.8, "r²SCAN": 51.6, "PBEsol": 49.8, "LDA": 39.3, "HSE06": 46.6}, {"member": "ZrO2", "r²SCAN+rVV10": 14.1, "r²SCAN": 16.4, "PBEsol": 14.9, "LDA": 0.5, "HSE06": 18.2}]}, {"quantity": "the polar phase's gap, in eV", "methods_and_checks": ["DFT, from structures that the learned potential PET-MAD proposed. Each semilocal functional has its own relaxations, and any other method is a single point on those of r²SCAN+rVV10. The gap counts a defect's level. The nearest checks against measurements follow. The HSE06 gap, against a film of Hf0.5Zr0.5O2: 6% too high on 1 value (mark 10%). This met our marks."], "members": [{"member": "Hf0.5Zr0.5O2", "r²SCAN+rVV10": 4.19, "r²SCAN": 4.19, "PBEsol": 3.68, "LDA": 3.68, "HSE06": 5.33}, {"member": "HfO2", "r²SCAN+rVV10": 4.23, "r²SCAN": 4.23, "PBEsol": 3.73, "LDA": 3.72, "HSE06": 5.38}, {"member": "ZrO2", "r²SCAN+rVV10": 4.15, "r²SCAN": 4.16, "PBEsol": 3.64, "LDA": 3.65, "HSE06": 5.27}], "agreement": {"margin": 0.03, "all methods": {"on_each_member's_sign": {"agree": 3, "disagree": 0}, "on_each_pair's_order": {"agree": 2, "disagree": 0, "too_close_to_tell": 1}}, "r²SCAN against r²SCAN+rVV10": {"on_each_member's_sign": {"agree": 3, "disagree": 0}, "on_each_pair's_order": {"agree": 2, "disagree": 0, "too_close_to_tell": 1}, "mean_difference": 0.00333, "mean_absolute_difference_as_percent_of_the_mean_size": 0.1, "mean_absolute_difference_in_changes_between_members_as_percent_of_their_mean_size": 12.5}, "PBEsol against r²SCAN+rVV10": {"on_each_member's_sign": {"agree": 3, "disagree": 0}, "on_each_pair's_order": {"agree": 3, "disagree": 0}, "mean_difference": -0.507, "mean_absolute_difference_as_percent_of_the_mean_size": 12.1, "mean_absolute_difference_in_changes_between_members_as_percent_of_their_mean_size": 12.5}, "LDA against r²SCAN+rVV10": {"on_each_member's_sign": {"agree": 3, "disagree": 0}, "on_each_pair's_order": {"agree": 2, "disagree": 0, "too_close_to_tell": 1}, "mean_difference": -0.507, "mean_absolute_difference_as_percent_of_the_mean_size": 12.1, "mean_absolute_difference_in_changes_between_members_as_percent_of_their_mean_size": 12.5}, "HSE06 against r²SCAN+rVV10": {"on_each_member's_sign": {"agree": 3, "disagree": 0}, "on_each_pair's_order": {"agree": 3, "disagree": 0}, "mean_difference": 1.14, "mean_absolute_difference_as_percent_of_the_mean_size": 27.1, "mean_absolute_difference_in_changes_between_members_as_percent_of_their_mean_size": 37.5}}}, {"quantity": "the barrier to uniform reversal by the tetragonal structure, in meV per formula unit", "methods_and_checks": ["DFT, from structures that the learned potential PET-MAD proposed. Each semilocal functional has its own relaxations, and any other method is a single point on those of r²SCAN+rVV10. A barrier is its top over the starting state, so it leaves out the larger climb from any lower structure on the way. Barriers have no measured values. The nearest checks against measurements follow, for r²SCAN+rVV10. The steepest slope of a uniform reversal's energy against its polarisation, on the route where it's least, against the coercive fields along c of (111) HfO2 films with Ce, Y or Zr: 7.7 times as large on 5 values (mark 50%). This missed our marks. Films switch by nuclei and moving walls."], "members": [{"member": "Hf0.5Zr0.5O2", "note": "Its own record lists a doubt. The free path reaches the same state as the route by the tetragonal structure over a lower top whose rows are also in step, so that band's barrier may be only an upper bound. The rest of the free path needn't be uniform, though.", "r²SCAN": 52.1, "PBEsol": 48.2, "LDA": 43.1, "HSE06": 47.4}, {"member": "HfO2", "r²SCAN+rVV10": 66.8, "PBEsol": 62.4, "LDA": 61.8, "HSE06": 61.2}, {"member": "ZrO2", "note": "Its own record lists a doubt. The free path reaches the same state as the route by the tetragonal structure over a lower top whose rows are also in step, so that band's barrier may be only an upper bound. The rest of the free path needn't be uniform, though.", "r²SCAN": 31.8, "PBEsol": 33.5, "LDA": 31.2, "HSE06": 32.1}]}, {"quantity": "the barrier to uniform reversal across the cation planes, in meV per formula unit", "methods_and_checks": ["DFT, from structures that the learned potential PET-MAD proposed. Each semilocal functional has its own relaxations, and any other method is a single point on those of r²SCAN+rVV10. A barrier is its top over the starting state, so it leaves out the larger climb from any lower structure on the way. Barriers have no measured values. The nearest checks against measurements follow, for r²SCAN+rVV10. The steepest slope of a uniform reversal's energy against its polarisation, on the route where it's least, against the coercive fields along c of (111) HfO2 films with Ce, Y or Zr: 7.7 times as large on 5 values (mark 50%). This missed our marks. Films switch by nuclei and moving walls."], "members": [{"member": "Hf0.5Zr0.5O2", "r²SCAN+rVV10": 140.5, "r²SCAN": 152.8, "PBEsol": 143.4, "LDA": 140.6, "HSE06": 171.8}, {"member": "HfO2", "r²SCAN+rVV10": 157.0, "r²SCAN": 169.7, "PBEsol": 158.8, "LDA": 156.0, "HSE06": 187.3}, {"member": "ZrO2", "r²SCAN+rVV10": 123.7, "r²SCAN": 136.0, "PBEsol": 128.8, "LDA": 126.2, "HSE06": 156.7}], "agreement": {"margin": 2.0, "all methods": {"on_each_member's_sign": {"agree": 3, "disagree": 0}, "on_each_pair's_order": {"agree": 3, "disagree": 0}}, "r²SCAN against r²SCAN+rVV10": {"on_each_member's_sign": {"agree": 3, "disagree": 0}, "on_each_pair's_order": {"agree": 3, "disagree": 0}, "mean_difference": 12.4, "mean_absolute_difference_as_percent_of_the_mean_size": 8.9, "mean_absolute_difference_in_changes_between_members_as_percent_of_their_mean_size": 1.2}, "PBEsol against r²SCAN+rVV10": {"on_each_member's_sign": {"agree": 3, "disagree": 0}, "on_each_pair's_order": {"agree": 3, "disagree": 0}, "mean_difference": 3.27, "mean_absolute_difference_as_percent_of_the_mean_size": 2.3, "mean_absolute_difference_in_changes_between_members_as_percent_of_their_mean_size": 9.9}, "LDA against r²SCAN+rVV10": {"on_each_member's_sign": {"agree": 3, "disagree": 0}, "on_each_pair's_order": {"agree": 3, "disagree": 0}, "mean_difference": 0.533, "mean_absolute_difference_as_percent_of_the_mean_size": 0.9, "mean_absolute_difference_in_changes_between_members_as_percent_of_their_mean_size": 10.5}, "HSE06 against r²SCAN+rVV10": {"on_each_member's_sign": {"agree": 3, "disagree": 0}, "on_each_pair's_order": {"agree": 3, "disagree": 0}, "mean_difference": 31.5, "mean_absolute_difference_as_percent_of_the_mean_size": 22.5, "mean_absolute_difference_in_changes_between_members_as_percent_of_their_mean_size": 8.1}}}, {"quantity": "the barrier on the lowest free path found, in meV per formula unit", "methods_and_checks": ["DFT, from structures that the learned potential PET-MAD proposed. Each semilocal functional has its own relaxations, and any other method is a single point on those of r²SCAN+rVV10. A barrier is its top over the starting state, so it leaves out the larger climb from any lower structure on the way. On a free path the rows of atoms needn't reverse in step, so its barrier depends on the cell's size. The main method is r²SCAN+rVV10. The other methods have only the saddle that is highest in the main one. Barriers have no measured values. The nearest checks against measurements follow, for r²SCAN+rVV10. The steepest slope of a uniform reversal's energy against its polarisation, on the route where it's least, against the coercive fields along c of (111) HfO2 films with Ce, Y or Zr: 7.7 times as large on 5 values (mark 50%). This missed our marks. Films switch by nuclei and moving walls."], "members": [{"member": "Hf0.5Zr0.5O2", "note": "Its rows are in step at its top.", "r²SCAN+rVV10": 43.9, "r²SCAN": 42.4, "PBEsol": 42.4, "LDA": 39.9, "HSE06": 41.4}, {"member": "HfO2", "r²SCAN+rVV10": 54.8, "PBEsol": 55.1, "LDA": 54.9}, {"member": "ZrO2", "note": "Its rows are in step at its top.", "r²SCAN+rVV10": 29.3, "r²SCAN": 27.8, "PBEsol": 29.5, "LDA": 26.5, "HSE06": 27.9}]}, {"quantity": "the polarisation that reverses by the tetragonal structure, in μC/cm²", "methods_and_checks": ["DFT, from structures that the learned potential PET-MAD proposed. Each semilocal functional has its own relaxations, and any other method is a single point on those of r²SCAN+rVV10. The nearest checks against measurements follow, for r²SCAN+rVV10. The polarisation by the tetragonal route, against spontaneous ones inferred from Y-doped HfO2 films: 12% off on 3 values (mark 20%). This met our marks. That polarisation, against √3 times the remanent one of (111) HfO2 films with Ce, Y or Zr: 2.1 times as large on 5 values (mark 20%); the changes are 46% off; 2 of 2 go the right way. This missed our marks. A remanent value counts only the part of a film that is polar and switches."], "members": [{"member": "Hf0.5Zr0.5O2", "r²SCAN+rVV10": 53.1, "r²SCAN": 50.9, "PBEsol": 53.6, "LDA": 55.8}, {"member": "HfO2", "r²SCAN+rVV10": 53.4, "r²SCAN": 51.3, "PBEsol": 53.7, "LDA": 56.1}, {"member": "ZrO2", "r²SCAN+rVV10": 52.9, "r²SCAN": 50.6, "PBEsol": 53.5, "LDA": 55.6}], "agreement": {"margin": 0.3, "all methods": {"on_each_member's_sign": {"agree": 3, "disagree": 0}, "on_each_pair's_order": {"agree": 0, "disagree": 0, "too_close_to_tell": 3}}, "r²SCAN against r²SCAN+rVV10": {"on_each_member's_sign": {"agree": 3, "disagree": 0}, "on_each_pair's_order": {"agree": 1, "disagree": 0, "too_close_to_tell": 2}, "mean_difference": -2.2, "mean_absolute_difference_as_percent_of_the_mean_size": 4.1, "mean_absolute_difference_in_changes_between_members_as_percent_of_their_mean_size": 40.0}, "PBEsol against r²SCAN+rVV10": {"on_each_member's_sign": {"agree": 3, "disagree": 0}, "on_each_pair's_order": {"agree": 0, "disagree": 0, "too_close_to_tell": 3}, "mean_difference": 0.467, "mean_absolute_difference_as_percent_of_the_mean_size": 0.9, "mean_absolute_difference_in_changes_between_members_as_percent_of_their_mean_size": 60.0}, "LDA against r²SCAN+rVV10": {"on_each_member's_sign": {"agree": 3, "disagree": 0}, "on_each_pair's_order": {"agree": 1, "disagree": 0, "too_close_to_tell": 2}, "mean_difference": 2.7, "mean_absolute_difference_as_percent_of_the_mean_size": 5.1, "mean_absolute_difference_in_changes_between_members_as_percent_of_their_mean_size": 0.0}}}, {"quantity": "the polarisation that reverses across the cation planes, in μC/cm²", "methods_and_checks": ["DFT, from structures that the learned potential PET-MAD proposed. Each semilocal functional has its own relaxations, and any other method is a single point on those of r²SCAN+rVV10. The nearest checks against measurements follow, for r²SCAN+rVV10. The polarisation by the tetragonal route, against spontaneous ones inferred from Y-doped HfO2 films: 12% off on 3 values (mark 20%). This met our marks. That polarisation, against √3 times the remanent one of (111) HfO2 films with Ce, Y or Zr: 2.1 times as large on 5 values (mark 20%); the changes are 46% off; 2 of 2 go the right way. This missed our marks. A remanent value counts only the part of a film that is polar and switches."], "members": [{"member": "Hf0.5Zr0.5O2", "r²SCAN+rVV10": 67.0, "r²SCAN": 68.6, "PBEsol": 66.9, "LDA": 66.7}, {"member": "HfO2", "r²SCAN+rVV10": 67.7, "r²SCAN": 69.2, "PBEsol": 67.6, "LDA": 67.2}, {"member": "ZrO2", "r²SCAN+rVV10": 66.5, "r²SCAN": 68.1, "PBEsol": 66.4, "LDA": 66.2}], "agreement": {"margin": 0.3, "all methods": {"on_each_member's_sign": {"agree": 3, "disagree": 0}, "on_each_pair's_order": {"agree": 3, "disagree": 0}}, "r²SCAN against r²SCAN+rVV10": {"on_each_member's_sign": {"agree": 3, "disagree": 0}, "on_each_pair's_order": {"agree": 3, "disagree": 0}, "mean_difference": 1.57, "mean_absolute_difference_as_percent_of_the_mean_size": 2.3, "mean_absolute_difference_in_changes_between_members_as_percent_of_their_mean_size": 8.3}, "PBEsol against r²SCAN+rVV10": {"on_each_member's_sign": {"agree": 3, "disagree": 0}, "on_each_pair's_order": {"agree": 3, "disagree": 0}, "mean_difference": -0.1, "mean_absolute_difference_as_percent_of_the_mean_size": 0.1, "mean_absolute_difference_in_changes_between_members_as_percent_of_their_mean_size": 0.0}, "LDA against r²SCAN+rVV10": {"on_each_member's_sign": {"agree": 3, "disagree": 0}, "on_each_pair's_order": {"agree": 3, "disagree": 0}, "mean_difference": -0.367, "mean_absolute_difference_as_percent_of_the_mean_size": 0.5, "mean_absolute_difference_in_changes_between_members_as_percent_of_their_mean_size": 16.7}}}]}